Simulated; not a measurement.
{"formula": "Sr2Cu4GeSb3", "space_group": "P-4m2", "property": "relaxed structure and formation energy", "method": {"name": "r²SCAN", "program": "dft", "known_error": "On compounds other than oxides and halides in our tests, it missed measured formation enthalpies by 0.06 eV per atom and volumes by 1.6% on average. Its competing phases and elements may have used any of our builds. Put on one zero, their energies agreed within 0.13 meV per atom in nine of ten, but about one magnetic run in fifty ended in another state."}, "notes": ["A learned potential took the relaxation's first steps, and DFT finished it. No distortion of lower symmetry was looked for, except any that an order of spins or orbitals brings, so the crystal may be unstable against one.", "The values with spin–orbit coupling rest on a further run, with no atom moved. All the others leave it out.", "The hull is built from a list of measured and predicted phases of these elements, in the same method. Most of those were relaxed by a learned potential and then loosely by DFT, which in a few left the potential's cell as it was.", "In our tests the cohesive energies of 22 transition metals missed by 0.4 eV per atom on average, and a compound carries its elements' errors in proportion.", "The states at the Fermi level are averaged over about 0.1 eV.", "A label such as Cu1 counts that element's sites, in the structure's order.", "The formation energy is relative to fcc Sr (ferromagnetic in r²SCAN, unlike the real metal; the moments lower that metal by about 8 meV per Sr atom), fcc Cu, diamond Ge and rhombohedral Sb.", "Our list of phases has no other structure of this formula, so none was compared."], "structure": {"cell": {"a": 4.442, "c": 10.82}, "sites": [["Sr", "2g", 0, 0.5, 0.2473], ["Cu", "1a", 0, 0, 0], ["Cu", "1b", 0.5, 0.5, 0], ["Cu", "2g", 0, 0.5, 0.6276], ["Ge", "1c", 0.5, 0.5, 0.5], ["Sb", "1d", 0, 0, 0.5], ["Sb", "2g", 0, 0.5, 0.8674]], "relaxed_in": "r²SCAN", "before_relaxation": {"source": "a calculated one from the Alexandria database", "space_group": "P-4m2", "cell": {"a": 4.482, "c": 10.878}, "sites": [["Sr", "2g", 0, 0.5, 0.2461], ["Cu", "1a", 0, 0, 0], ["Cu", "1b", 0.5, 0.5, 0], ["Cu", "2g", 0, 0.5, 0.6286], ["Ge", "1c", 0.5, 0.5, 0.5], ["Sb", "1d", 0, 0, 0.5], ["Sb", "2g", 0, 0.5, 0.8679]]}}, "values": {"formation_energy_eV_per_atom": -0.485, "energy_above_hull_meV_per_atom": 17, "cohesive_energy_eV_per_atom": 3.55, "band_gap_eV": 0.0, "states_at_fermi_level_per_eV_per_atom": 0.28, "unenhanced_sommerfeld_coefficient_mJ_per_K2_per_mol_of_atoms": 0.66, "density_g_per_cm3": 6.75, "volume_Å3_per_atom": 21.35, "magnetic_order": "none", "formation_energy_with_spin_orbit_eV_per_atom": -0.484, "band_gap_with_spin_orbit_eV": 0.0, "states_at_fermi_level_with_spin_orbit_per_eV_per_atom": 0.28, "dimensions_of_bonding": 3, "is_polar": false, "nearest_neighbours_Å": {"Cu–Sb": 2.6, "Cu–Ge": 2.61, "Sr–Sb": 3.38}, "neighbours": {"Sr": "6 Sb (4 at 3.38 and 2 at 3.52 Å), 8 Cu (4 at 3.42 and 4 at 3.48 Å) and 2 Ge at 3.52 Å [1 more Sb at 4.11 Å]", "Cu1 and Cu2": "4 Sb at 2.64 Å, 4 Cu at 3.14 Å and 4 Sr at 3.48 Å", "Cu3": "3 Sb (1 at 2.60 and 2 at 2.61 Å), 2 Ge at 2.61 Å and 4 Sr at 3.42 Å", "Ge": "4 Cu at 2.61 Å, 4 Sb at 3.14 Å and 4 Sr at 3.52 Å [distorted cuboctahedron]", "Sb1": "4 Cu at 2.61 Å, 4 Ge at 3.14 Å and 4 Sr at 3.52 Å [distorted cuboctahedron]", "Sb2": "5 Cu (1 at 2.60 and 4 at 2.64 Å) and 4 Sr at 3.38 Å"}, "lowest_mixture_of_other_formulas": [{"formula": "SrCu2Sb2", "space_group": "P4/nmm", "share_of_atoms": 0.5, "formation_energy_eV_per_atom": -0.503, "structure_is_from": "the Materials Project"}, {"formula": "SrCuSb", "space_group": "P6_3/mmc", "share_of_atoms": 0.3, "formation_energy_eV_per_atom": -0.835, "structure_is_from": "the Materials Project"}, {"formula": "Cu", "share_of_atoms": 0.1}, {"formula": "Ge", "share_of_atoms": 0.1}], "energy_above_that_mixture_meV_per_atom": 17}, "notes_on_the_results": {"notes": ["No lower state came from starting with parallel spins."]}, "run_times": {"relaxation_and_ground_state": ["The learned potential PET-MAD, first guess at the structure, which DFT may not use (10 atoms): 9 s on 4 vCPUs (AMD EPYC).", "r²SCAN single point, 5 runs (10 atoms): from 11 s (75 k-points, spin-polarised) to 26 s (384 k-points) on 4 vCPUs (AMD EPYC), summing to 88 s.", "r²SCAN relaxation (10 atoms, 196 k-points, 5 steps): 13 s on 16 vCPUs (AMD EPYC).", "r²SCAN single point with band energies (10 atoms, 200 k-points, bands at 121 k-points): 13 s on 16 vCPUs (AMD EPYC).", "r²SCAN single point with density of states (10 atoms, 147 k-points, 1,176-point k-mesh for the density of states): 14 s on 16 vCPUs (AMD EPYC).", "r²SCAN+SOC single point with density of states (10 atoms, 147 k-points, 1,176-point k-mesh for the density of states): 38 s on 16 vCPUs (AMD EPYC).", "Together these used 27 vCPU-minutes."]}}